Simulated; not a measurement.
{"formula": "KMg(NH)(NH2)", "space_group": "Pnma", "property": "relaxed structure and formation energy", "method": {"name": "r²SCAN", "program": "dft", "known_error": "On compounds other than oxides and halides in our tests, it missed measured formation enthalpies by 0.06 eV per atom and volumes by 1.6% on average. Its competing phases and elements may have used one too. Put on one zero, their energies agreed within 0.13 meV per atom in nine of ten, but about one magnetic run in fifty ended in another state."}, "notes": ["A learned potential took the relaxation's first steps, and DFT finished it. No distortion of lower symmetry was looked for, except any that an order of spins or orbitals brings, so the crystal may be unstable against one.", "The hull is built from a list of measured and predicted phases of these elements, in the same method. Most of those were relaxed by a learned potential and then loosely by DFT, which in a few left the potential's cell as it was.", "The formation energy leaves out zero-point energy, which matters with so much hydrogen, and in our tests those of compounds rich in N–H bonds lay 0.06 to 0.19 eV per atom below their measured enthalpies.", "A label such as N1 counts that element's sites, in the structure's order.", "The formation energy is relative to bcc K, hcp Mg, N₂ molecules and H₂ molecules.", "Our list of phases has no other structure of this formula, so none was compared.", "The gap in r²SCAN is typically 20 to 30% too narrow, by our tests."], "values": {"formation_energy_eV_per_atom": -0.583, "energy_above_hull_meV_per_atom": 0, "cohesive_energy_eV_per_atom": 3.32, "band_gap_eV": 2.34, "gap_is_direct": true, "least_direct_gap_eV": 2.34, "density_g_per_cm3": 1.86, "volume_Å3_per_atom": 12.03, "magnetic_order": "none", "dimensions_of_bonding": 3, "is_polar": false, "nearest_neighbours_Å": {"N–H": 1.02, "Mg–N": 2.07, "K–N": 2.94}, "neighbours": {"K": "7 N at 2.94 to 3.32 Å [1 more N at 3.87 Å]", "Mg": "4 N (1 at 2.07 and 3 at 2.09 Å) [MgN₄, with angles of 95, 112, 121 and 122°]", "N1": "2 H at 1.02 Å (102° apart), 1 Mg at 2.07 Å and 4 K (2 at 2.94 and 2 at 3.32 Å)", "N2": "1 H at 1.02 Å, 3 Mg at 2.09 Å and 3 K (1 at 3.01 and 2 at 3.06 Å)", "H1": "1 N at 1.02 Å", "H2": "1 N at 1.02 Å, facing 1 N at 2.93 Å (N–H···N 129°, beyond van der Waals contact)"}, "shortest_distances_of_other_pairs_Å": {"Mg–Mg": 2.83, "K–Mg": 3.42, "K–K": 3.65}, "lowest_mixture_of_other_formulas": [{"formula": "K2Mg(NH2)4", "space_group": "P2_1/c", "share_of_atoms": 0.536, "formation_energy_eV_per_atom": -0.515, "structure_is_from": "the Materials Project"}, {"formula": "KNH2", "space_group": "P2_1/m", "share_of_atoms": 0.286, "formation_energy_eV_per_atom": -0.421, "structure_is_from": "the Materials Project"}, {"formula": "Mg3N2", "space_group": "Ia-3", "share_of_atoms": 0.179, "formation_energy_eV_per_atom": -0.922, "structure_is_from": "the Materials Project"}], "energy_above_that_mixture_meV_per_atom": -22}, "measured": ["Measured at 298 K: a = 9.350 Å, b = 3.663 Å and c = 9.890 Å (doi:10.1016/j.ijhydene.2014.03.073 http://dx.doi.org/10.1016/j.ijhydene.2013.10.131; COD 1513213). That crystal had deuterium in place of hydrogen. The relaxed volume is 0.5% smaller. In the measured cell, the relaxed fractional coordinates put every atom within 0.25 Å of its measured place.", "Measured: volume 12.10 Å³/atom (298 K, diffraction)."], "structure": {"cell": {"a": 9.433, "b": 3.649, "c": 9.788}, "sites": [["K", "4c", 0.2372, 0.25, 0.1713], ["Mg", "4c", 0.4617, 0.25, 0.896], ["N", "4c", 0.0068, 0.25, 0.8106], ["N", "4c", 0.1245, 0.25, 0.4586], ["H", "4c", 0.2328, 0.25, 0.4602], ["H", "8d", 0.0428, 0.0328, 0.8657]], "relaxed_in": "r²SCAN", "before_relaxation": {"source": "a measured one, of the deuterated compound, from the Crystallography Open Database", "space_group": "Pnma", "cell": {"a": 9.35, "b": 3.663, "c": 9.89}, "sites": [["K", "4c", 0.2189, 0.25, 0.154], ["Mg", "4c", 0.4679, 0.25, 0.8956], ["N", "4c", 0.0228, 0.25, 0.8048], ["N", "4c", 0.1238, 0.25, 0.454], ["H", "4c", 0.2276, 0.25, 0.444], ["H", "8d", 0.0649, 0.043, 0.857]]}}, "notes_on_the_results": {"notes": ["Through its 4 N, Mg shares edges with 2 Mg, and corners with 2 Mg (Mg–N–Mg 122°). That count leaves out K.", "No moments survive from a start with parallel spins.", "The band gap is direct, at Γ."]}, "run_times": {"relaxation_and_ground_state": ["The learned potential PET-MAD, first guess at the structure, which DFT may not use (28 atoms): 14 s on 4 vCPUs (Intel Xeon).", "r²SCAN single point (28 atoms, 32 k-points, spin-polarised): 25 s on 4 vCPUs (AMD EPYC).", "r²SCAN single point (28 atoms, 126 k-points): 7 s on 16 vCPUs (AMD EPYC).", "r²SCAN relaxation (28 atoms, 32 k-points, 11 steps): 15 s on 16 vCPUs (AMD EPYC).", "r²SCAN single point with band energies (28 atoms, 32 k-points, bands at 66 k-points): 9 s on 16 vCPUs (AMD EPYC).", "r²SCAN single point with band energies (28 atoms, 32 k-points, bands at 4 k-points): 16 s on 4 vCPUs (AMD EPYC).", "Together these used 12 vCPU-minutes."]}}